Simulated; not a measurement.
{"step": "RuCl2(CO)3* + H* → RuCl(CO)3* + HCl*", "face": "RuAl(100)", "about": "Part of a network of reactions for the thermal atomic layer deposition of RuAl on itself. The slab was cut from the crystal at rev-vdW-DF2's lattice (a = 2.993 Å), and is 8.8 Å thick, with its lowest 57% of atoms held and Al outermost. In rev-vdW-DF2 it had the lowest surface energy of 8 endings of 5 low-index faces that aren't polar, each in its smallest cell, at chemical potentials midway between those of the film's equilibria with its two neighbouring solids. In rev-vdW-DF2's tests of this slab with Cl, CO and an adatom, a finer k-mesh than the energies' moved an energy of adsorption by up to 0.02 eV (0.9%), a wider cell (where the site was the same) by 0.02 eV (0.9%), and more held layers by 0.02 eV (1.2%), where the percentages are of those energies' mean size.", "method": "Plane-wave PAW DFT in our DFT code. rev-vdW-DF2 made the structures and vibrations, from starts that learned potentials proposed, and r²SCAN+rVV10, optB88-vdW and RPBE are single points on those structures. optB88-vdW is close kin to rev-vdW-DF2, so their agreement shows little, and RPBE has no dispersion, so it binds large fragments too weakly. A star marks what is adsorbed. Each fragment is alone in its cell on a clean face, where a film that grows is crowded and rough. Energies are electronic, with no zero-point energy unless they say so. The slab is Al48Ru36, with its lowest 48 atoms held, in a cell of 1.07 nm² by 27.5 Å, with a dipole correction. Its k-mesh is 2×2 shifted for structures and 3×3 for energies, which are extrapolated from a Gaussian smearing of 0.2 eV. Each energy had a search for lower electronic states. rev-vdW-DF2's also tested for a magnet, and the other methods have spin only where it found one. Wavenumbers are with the slab held still, so by the reduced mass the stretch of a bond to one of its atoms is too low, by up to about half where that atom is much the lighter. Reactants and products are each at their lowest found, and apart, from runs that aren't among those timed here. For a metal complex that any cycle doses, a whole silane, H2, O2, O3 and N2O, that is only among the forms in which it lands from the gas. Atoms count as bonded within 1.22 times the sum of their covalent radii plus 0.1 Å, and hollows of different stacking aren't told apart.", "search": "The learned potential PET-MAD began 36 scans and 80 guesses with the bonds half made, and refined the lowest, which it also tried at 24 other places. Another learned potential climbed from 32 copies of the lowest tops. DFT tried 1 of the lowest paths, and a lower one may exist. Moves between sites and conformers are taken to be faster than the step. One calculator jumped between all these structures, which is the likely cause of any warning on its trajectory's energy.", "known_errors": ["Against 15 barriers of small molecules on Ru, Rh, Ir and NiAl, derived from measurements (three are those of functionals that match molecular beams, one of them RPBE), the mean absolute error was 0.41 eV (46% of the mean size) in rev-vdW-DF2, 0.50 (55%) in r²SCAN+rVV10, 0.35 (39%) in optB88-vdW and 0.16 (18%) in RPBE. On average rev-vdW-DF2 put the 7 from the gas 0.56 eV (77%) too low, the 5 splittings on the surface 0.29 eV (31%) too low and the 3 recombinations 0.28 eV (22%) too high. In rev-vdW-DF2, 29 differences between them of over 0.2 eV (0.87 on average) were 58% off, and 86% had the right sign. So rev-vdW-DF2 missed our pass mark (0.2 eV and 25%, with differences under 50% off and 85% right in sign). RPBE met it. Trends between faces are barely tested. No measured case had a halogen, a precursor or a large ligand, or was on Mo or a silicide.", "In all 26 whole reactions that were checked against tabulated enthalpies (of metal halides, carbonyls and RuO₄), all four methods put the way from the gaseous precursor to the film too far uphill, by a mean 1.6 to 1.9 eV a molecule (47% to 57% of the mean size). Their spread doesn't show this error, and how it's shared among the steps is unknown.", "A random 162 steps were searched again on PET-MAD alone, about three times as hard and from another seed. In rev-vdW-DF2 its top was over 0.1 eV lower (about 14% of a typical barrier) in 24, and that much higher in 11. Only 10 of the lower ones were converged saddles that lead to the products, and those were at most 0.5 eV lower.", "As a test of the program alone, VASP made r²SCAN+rVV10 single points on the same structures for 1099 steps of smaller fragments without spin. Its barriers differed from our DFT code's by a mean 0.004 eV (0.6% of their mean size), and by at most 0.03."], "outcome": "On the lowest proposed path DFT couldn't converge this step's saddle, so the barrier is only an estimate, which may be too high or too low. The top is no stationary point: DFT relaxed it with its reacting coordinates held where PET-MAD's path was highest, and with springs on any other bond within the adsorbate that was about to part. ", "reaction_energy_eV": {"rev-vdW-DF2": 1.07, "r²SCAN+rVV10": 1.03, "optB88-vdW": 1.31, "RPBE": 1.28, "range": "0.28 eV, 24% of their mean size (0.28 eV without RPBE)", "signs": "agree"}, "in_rev-vdW-DF2": {"apart": {"RuCl2(CO)3*": "Ru to 1 Al; O to 1 Al; Cl to 1 Al (×2)", "H*": "H to 1 Al", "RuCl(CO)3*": "Ru to 3 Al and 1 Ru; C to 4 Al and 1 Ru; O to 2 Al; Cl to 1 Al", "HCl*": "no bond to the slab"}, "at_the_top": {"bonds_to_the_slab_Å": {"Ru1–Al(s)": [2.62], "O5–Al(s)": [1.97], "C6–Al(s)": [2.5], "O7–Al(s)": [1.92], "Cl8–Al(s)": [2.48], "Cl9–Al(s)": [2.26]}, "own_bonds_Å": {"Ru1–C2": 1.98, "C2–O3": 1.15, "Ru1–C4": 1.82, "C4–O5": 1.23, "Ru1–C6": 1.8, "C6–O7": 1.25, "Ru1–Cl9": 2.69, "Cl8–H10": 1.46}, "bader_charge_e": -2.66, "bader_charges_e": {"Ru1": 0.33, "C2": 0.9, "O3": -1.1, "C4": 0.62, "O5": -1.34, "C6": 0.4, "O7": -1.35, "Cl8": -0.51, "Cl9": -0.78}, "work_function_eV": {"clean": 3.36, "with_it": 4.89}, "largest_move_of_a_slab_atom_Å": 0.24}}, "run_times": ["a search for a fragment's poses with the learned potential PET-MAD (93 atoms): 1,838 s on 16 vCPUs (Intel Xeon).", "a search for a step's saddles with the learned potential PET-MAD (94 atoms): 3,269 s on 16 vCPUs (AMD EPYC).", "rev-vdW-DF2 search for a saddle and its ends in our DFT code, with the learned potential PET-MAD choosing the steps (94 atoms): 2,097 s on 16 vCPUs (Intel Xeon).", "rev-vdW-DF2 relaxation of a slab in our DFT code (84 atoms): 28 s on 16 vCPUs (AMD EPYC).", "rev-vdW-DF2 single point on a slab in our DFT code, with a search for lower electronic states, 3 runs (84 to 94 atoms): 16 to 229 s each on 16 vCPUs (AMD EPYC).", "r²SCAN+rVV10 single point on a slab in our DFT code, with a search for lower electronic states, 2 runs (84 to 94 atoms): 105 to 537 s each on 16 vCPUs (AMD EPYC, Intel Xeon).", "optB88-vdW single point on a slab in our DFT code, with a search for lower electronic states, 2 runs (84 to 94 atoms): 30 to 59 s each on 16 vCPUs (AMD EPYC).", "RPBE single point on a slab in our DFT code, with a search for lower electronic states, 2 runs (84 to 94 atoms): 25 to 38 s each on 16 vCPUs (AMD EPYC).", "searches for saddles and their ends with a learned potential, and not DFT (94 atoms): 65 s on one shared H100.", "rev-vdW-DF2 force constants of an adsorbate by finite differences in our DFT code, 2 runs (94 atoms): 422 to 514 s each on 16 vCPUs (AMD EPYC)."]}